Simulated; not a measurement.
{"formula": "Rb2CdCl4", "space_group": "I4/mmm", "property": "point defect", "of": {"defect": "interstitial H"}, "method": {"name": "HSE06 supercell at one k-point, with the atoms held where r²SCAN+rVV10 left them after a search in PBEsol, and corrected for its size", "program": "VASP 6.6.1, with our DFT code for the band gap and the permittivities, and pydefect 0.10.1 for the correction", "known_error": "Hydrogen's levels were 0.09 eV from measured ones on average in eight semiconductors, though in wide gaps it came out deep where a shallow state is also seen."}, "notes": ["Charges from +1 to −1 were calculated, in a supercell of 56 atoms whose images lie 10.3 Å apart. There, at one mean-value k-point, away from Γ, VASP relaxed twelve defect structures with PBEsol, and then, with r²SCAN+rVV10, the best at each charge that the defect held. A relaxation stops, often at its first step in the second functional, once it is predicted to gain under 4 meV more in the first or 8 meV in the second, and that gain is counted. One that runs out of steps may have up to 50 meV left. The size correction (after Kumagai and Oba) uses a static permittivity of 5.1 to 11.2 by axis.", "The remaining notes are on the crystal's structure and ground state.", "The gap of a halide in r²SCAN+rVV10 is typically 25 to 35% too narrow, by our tests."], "caution": "Some of these results are doubtful; see the notes after them.", "structure": {"cell": {"a": 5.17, "c": 16.116}, "sites": [["Rb", "4e", 0, 0, 0.3605], ["Cd", "2a", 0, 0, 0], ["Cl", "4c", 0, 0.5, 0], ["Cl", "4e", 0, 0, 0.1613]], "relaxed_in": "r²SCAN+rVV10", "starting_structure": "a calculated one from the Materials Project"}, "values": {"host_band_gap_eV": 4.58, "stable_charges": [1, -1], "transition_levels": [{"charges": "+1/-1", "above_valence_band_eV": 3.32, "below_conduction_band_eV": 1.26}]}, "ground_state": {"method": "r²SCAN+rVV10", "program": "our DFT code", "energy_above_hull_meV_per_atom": 16, "magnetic_order": "none"}, "notes_on_the_results": {"notes": ["VASP then ran HSE06 on four of the defect's structures and on the perfect cell, with the atoms held. Those are the states that were stable in r²SCAN or might become so, and the hybrid hasn't tested any other charge. The valence-band top is the perfect cell's highest level, moved by r²SCAN's step from its k-point to the true top, and the gap of 4.6 eV is HSE06's by our DFT code.", "As the Fermi level rises through the gap, the defect's charge goes from +1 to −1. (+1/−1) lies 3.32 eV above the valence-band top and 1.26 eV below the conduction-band bottom. It takes more than one electron at once (negative U), and there the charge 0 lies 0.72 eV higher.", "Counting from the valence-band top, the study from r²SCAN+rVV10's energies, in the same gap, has (+1/−1) at 3.20 eV.", "At a charge of +1, it has 1 Cl at 1.37 Å, and 3 Cl atoms have moved 0.6 to 0.8 Å off their sites. At a charge of −1, it has 1 Cd at 1.76 Å, and one Cl atom has moved 2.5 Å away from it.", "At a charge of −1 at least one starting structure didn't settle, or rearranged the whole cell, and is left out.", "Only its likeliest places were calculated, so a lower one may have been missed. At a charge of −1 it has pushed one Cl so far that it may have taken that atom's site, and left that atom as the interstitial. The two may then cost less apart. Only the nearest neighbours are listed, so longer bonds may be left out.", "HSE06 often makes so wide a gap too narrow, by a few tenths of an eV or, in the widest, by over 2 eV, so levels may lie further from one edge or both than is given, and one just inside the true gap may be missed.", "The remaining notes are on the crystal's structure and ground state.", "Learned potentials relaxed some other structures of this formula and put them higher, and DFT didn't calculate them, so one may still be lower."]}, "run_times": {"this_property": ["Our DFT code, r²SCAN single point, 2 runs (7 atoms): 6 s (75 k-points) and 11 s (200 k-points) on 4 vCPUs (AMD EPYC).", "Our DFT code, r²SCAN single point with band energies, 2 runs (7 atoms, 75 k-points): 8 s (bands at 14 k-points) and 11 s (bands at 50 k-points) on 4 vCPUs (AMD EPYC).", "Our DFT code, HSE06 single point with band energies (7 atoms, 32 k-points, bands at 2 k-points): 21 s on 16 vCPUs (AMD EPYC).", "Our DFT code, r²SCAN single point with band energies (7 atoms, 147 k-points, bands at 4 k-points): 11 s on 4 vCPUs (AMD EPYC).", "Our DFT code, r²SCAN DFPT Γ-point phonons, permittivity and Born charges with their ground state (7 atoms, 75 k-points, further k-points of its own for the field's response): 26 s on 16 vCPUs (AMD EPYC).", "pydefect, finite-size charge corrections, 18 runs: 2 to 4 s each on 4 vCPUs, summing to 44 s.", "Its runs, timed or not, include those on the perfect crystal, and the semilocal search for the defect's structures."]}}